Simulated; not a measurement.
{"title": "Electromigration barriers: the Al adatom on Al3V(101)", "crystal": {"formula": "Al3V", "structure": "D022", "space group": "I4/mmm (139)", "r²SCAN conventional cell's edges in Å, and its angles": [3.745, 3.745, 8.241, 90.0, 90.0, 90.0]}, "face": "An ideal cut, bare and relaxed, with no search for a reconstruction or segregation. It has Al outermost. Of this plane's 4 ideal cuts it's the lowest in r²SCAN, at the exact composition. Those cuts are all between whole layers. A face with only part of its top layer wasn't among them, and can be lower.", "method": "Plane-wave PAW DFT, in a periodic slab of 88 atoms, 8.5 Å thick, with its lowest layers held, about 15 Å of vacuum and a dipole correction, at the perfect crystal's lattice at 0 K, with no spin–orbit coupling or zero-point energy. The learned potential PET-MAD proposed the starting structures, and gives none of the values. Structures and vibrations are r²SCAN's, without spin, with 0.25 eV of Gaussian smearing and k-points about 0.21 Å⁻¹ apart. Energies are single points on an interpolated mesh that is twice as fine, extrapolated from 0.15 eV of smearing to none, each with a search for lower electronic and magnetic states at 0.27 Å⁻¹. PBEsol and RPBE take those structures, scaled to their own volumes of the crystal. The smooth cutoff's middle is 390 eV in r²SCAN and 360 eV in the others.", "lab_check": "This method missed its lab check. The main method differed from 11 measured barriers of a metal's own adatom, on faces of Al, Cu, Ir, Rh and W, by 22% on average (9 too high), and gave no value for 1 more. Our limit for passing is 20%. Vacancies, formation energies and compounds' faces are unchecked.", "our_tests": "In r²SCAN, on pure metals, larger slabs moved 47 defects' easiest barriers on average by 5% of their mean size (0.29 eV at most, and 8 by over 10%), their formation energies by 10% (0.22 eV, and 22), and 39 activation energies by 4% (0.28 eV, and 7). Denser k-points moved barriers and activation energies by under 1% on average, and δD's prefactor by up to twofold. Compounds' faces weren't tested so. A search can miss a lower form or route. ", "about": "As this defect travels it carries 1 Al atom with it. A migration barrier is the highest saddle of the lowest route found on which the defect advances without end, over the lowest form that has the same atoms, which needn't lie on that route. How much it carries depends on its number too, so the activation energy adds its formation energy, with atoms taken from or given to the bulk. That is an effective energy at 300 °C, with the chemical potentials that the bulk's single defects set at the exact composition. δD is its number per area in equilibrium, with its vibrations' entropy, times its diffusion coefficient and an atom's volume, on a terrace with no steps or thermal expansion. Neither δD nor the activation energy is given where it forms for under 0.15 eV in this slab, since a face with so cheap a defect wouldn't stay as it was cut. Rates are from classical harmonic transition-state theory, with the forms in equilibrium with each other, and are poor for barriers under about 0.15 eV. All methods use r²SCAN's vibrations of all the free atoms, in which any mode under 1.0 THz counts as that, but for a saddle's unstable one. Diffusion is that of a walk on the listed hops. A hop with no prefactor of its own takes that of r²SCAN's limiting one, and a form with no vibrations of its own takes the entropy of r²SCAN's lowest. The walk's count of parallel paths can be threefold off. The temperatures stand for a working chip, an accelerated test and the hottest step in making its wiring, at zero pressure. The current's force isn't calculated here. Lengths are in Å, volumes in Å³, charges in e and moments in μB. Bader charges are rough, and are left out where the program found their basins unstable.", "search": {"about": "The potential tried the extra atom's hops, alone and in exchange with a neighbour. The defect could have at most two further misplaced atoms or empty sites, within about 5 Å, and no deeper than 1.6 Å. That width left out its displaced neighbours. A second search, from another seed, went on from the first. It sought no saddle over 7 eV. r²SCAN screened the likely hops by single points, and refined the lowest routes by climbing-image elastic bands.", "on the potential": {"forms": 3, "elastic bands": 31}, "in r²SCAN": {"single points": 9, "relaxations": 2, "elastic bands": 3}}, "effective formation energy of its lowest form, eV": {"RPBE": -0.4}, "supercell": [[7.4895, -9.052, 0.0], [7.4895, 9.052, 0.0], [0.0, 0.0, 24.0]], "top layers of the clean face, in r²SCAN": {"Al": {"mean moment": -0.01}}, "forms, with energies over each method's lowest": [{"form": 1, "energy, eV": {"r²SCAN": 0.0, "PBEsol": 0.0, "RPBE": 0.0}, "in r²SCAN": {"parts": [{"part": "Al adatom", "height over the top": 0.74, "straight beneath": "Al, 5.9 down", "neighbours": {"Al": "2 at 2.64, 1 at 2.68, 3 at 2.77"}}], "structure": {"elements, in order": "Al24V8Al49V8", "positions": [[3.7447, 0.448, 6.5], [9.3618, -6.7283, 7.3523], [3.7447, 4.1995, 8.2046], [7.4895, 0.448, 6.5], [5.6171, 2.3237, 7.3523], [7.4895, 4.1995, 8.2046], [9.3618, 4.974, 6.5], [7.4895, 6.8497, 7.3523], [1.8724, -0.3265, 8.2046], [9.3618, -4.078, 6.5], [7.4895, -2.2023, 7.3523], [9.3618, -0.3265, 8.2046], [11.2342, 0.448, 6.5], [9.3618, 2.3237, 7.3523], [11.2342, 4.1995, 8.2046], [5.6171, -4.078, 6.5], [3.7447, -2.2023, 7.3523], [5.6171, -0.3265, 8.2046], [5.6171, 4.974, 6.5], [11.2342, -2.2023, 7.3523], [13.1066, -0.3265, 8.2046], [7.4895, -8.604, 6.5], [5.6171, -6.7283, 7.3523], [7.4895, -4.8525, 8.2046], [3.7447, 1.5492, 9.057], [7.4895, 1.5492, 9.057], [9.3618, 6.0752, 9.057], [9.3618, -2.9768, 9.057], [11.2342, 1.5492, 9.057], [5.6171, -2.9768, 9.057], [5.6171, 6.0752, 9.057], [7.4895, -7.5028, 9.057], [9.3529, -5.627, 9.8977], [1.8671, 0.7753, 10.7688], [3.7341, 2.6585, 11.6175], [1.8594, 1.8702, 13.3171], [3.6448, 3.796, 14.1967], [5.6171, 3.4301, 9.8973], [5.617, 0.7632, 10.7419], [7.4999, 2.6586, 11.6176], [5.6167, 1.8539, 13.2348], [7.5888, 3.7956, 14.1967], [7.4936, 1.0855, 15.0179], [7.4891, 7.9493, 9.9113], [7.4938, 5.3111, 10.7703], [1.871, -1.8583, 11.6661], [7.48, 6.4074, 13.355], [1.8605, -0.7856, 14.3488], [9.448, 5.6765, 15.0117], [7.4984, -1.103, 9.8989], [7.4844, -3.747, 10.7565], [9.3632, -1.8582, 11.6661], [7.46, -2.6472, 13.2918], [9.3731, -0.7854, 14.3495], [9.2746, -3.3756, 15.0117], [9.3707, 3.4251, 9.8977], [9.3671, 0.7754, 10.7687], [11.2401, 2.6679, 11.6559], [9.3748, 1.8707, 13.3169], [11.2686, 3.7419, 14.3436], [11.2413, 1.1231, 15.045], [3.7358, -1.1029, 9.8988], [3.7499, -3.7468, 10.7566], [5.6171, -1.8561, 11.6243], [3.7743, -2.6474, 13.2924], [5.6174, -0.8268, 14.2974], [5.6177, -3.4136, 15.0457], [11.2344, -1.1027, 9.9113], [11.2298, -3.7409, 10.7703], [13.1064, -1.8675, 11.6708], [11.2432, -2.6442, 13.3553], [13.1066, -0.778, 14.3848], [5.617, 5.5823, 15.0879], [5.6171, -5.6327, 9.9011], [13.1064, 0.7697, 10.7768], [7.4835, -6.3844, 11.656], [13.1064, 1.8661, 13.3221], [7.4548, -5.3106, 14.3434], [7.482, -7.9293, 15.0449], [3.7405, 1.0852, 15.0184], [5.6166, 2.9906, 15.7625], [7.4941, 9.0503, 12.494], [3.7544, 0.0188, 12.4758], [5.617, 4.5183, 12.4532], [5.6172, -4.5227, 12.4561], [7.4797, 0.0189, 12.4757], [9.388, 4.536, 12.4621], [9.3354, -4.5163, 12.4625], [11.2291, -0.0016, 12.4943]]}}}], "hops, with energies likewise": [{"hop": 1, "from form": 1, "to form": 1, "moves": ["Al goes 2.5 Å, from off the sites to Al's site", "Al goes 2.5 Å, from Al's site to off the sites"], "saddle, eV": {"r²SCAN": 0.82, "PBEsol": 0.91, "RPBE": 0.8}, "r²SCAN Vineyard prefactor from form 1, THz": 20.0}, {"hop": 2, "from form": 1, "to form": 1, "moves": ["Al goes 2.78 Å, from off the sites to Al's site", "Al goes 2.72 Å, from Al's site to off the sites"], "saddle, eV": {"r²SCAN": 1.34, "PBEsol": 1.21, "RPBE": 1.14}, "r²SCAN Vineyard prefactor from form 1, THz": 68.0}], "directions": {"along [010]": {"the hops in one period of r²SCAN's route, each in some orientation and sense": [1], "limiting hop": {"r²SCAN": 1, "PBEsol": 1, "RPBE": 1}, "migration barrier, eV": {"r²SCAN": 0.82, "PBEsol": 0.91, "RPBE": 0.8, "spread": "0.11 eV, or 12% of their mean size"}, "rates": {"r²SCAN unstable mode, i THz": 2.4, "r²SCAN Vineyard prefactor from form 1, in the fixed cell, THz": 20.0, "log10 of the passages over one such saddle each way, per second, over the number of defects in the lowest form": {"100 °C": {"r²SCAN": 2.2, "PBEsol": 1.0, "RPBE": 2.4, "spread": 1.4}, "300 °C": {"r²SCAN": 6.1, "PBEsol": 5.3, "RPBE": 6.2, "spread": 0.9}, "400 °C": {"r²SCAN": 7.1, "PBEsol": 6.5, "RPBE": 7.3, "spread": 0.8}}}, "log10 of the defect's own diffusion coefficient at 300 °C, in cm²/s": {"r²SCAN": -8.8, "PBEsol": -9.6, "RPBE": -8.6}, "limiting saddle, in r²SCAN": {"moving atoms": [{"element": "Al", "off the straight line": 0.11, "neighbours": {"Al": "1 at 2.51, 1 at 2.61, 1 at 2.65, 1 at 2.69, 1 at 3.10, 1 at 3.16", "V": "1 at 3.11"}}, {"element": "Al", "off the straight line": 0.05, "neighbours": {"Al": "1 at 2.58, 1 at 2.64, 1 at 2.66, 1 at 2.70, 1 at 2.86, 1 at 3.10"}}], "structure": {"elements, in order": "Al24V8Al49V8", "positions": [[3.7447, 0.448, 6.5], [9.3618, -6.7283, 7.3523], [3.7447, 4.1995, 8.2046], [7.4895, 0.448, 6.5], [5.6171, 2.3237, 7.3523], [7.4895, 4.1995, 8.2046], [9.3618, 4.974, 6.5], [7.4895, 6.8497, 7.3523], [1.8724, -0.3265, 8.2046], [9.3618, -4.078, 6.5], [7.4895, -2.2023, 7.3523], [9.3618, -0.3265, 8.2046], [11.2342, 0.448, 6.5], [9.3618, 2.3237, 7.3523], [11.2342, 4.1995, 8.2046], [5.6171, -4.078, 6.5], [3.7447, -2.2023, 7.3523], [5.6171, -0.3265, 8.2046], [5.6171, 4.974, 6.5], [11.2342, -2.2023, 7.3523], [13.1066, -0.3265, 8.2046], [7.4895, -8.604, 6.5], [5.6171, -6.7283, 7.3523], [7.4895, -4.8525, 8.2046], [3.7447, 1.5492, 9.057], [7.4895, 1.5492, 9.057], [9.3618, 6.0752, 9.057], [9.3618, -2.9768, 9.057], [11.2342, 1.5492, 9.057], [5.6171, -2.9768, 9.057], [5.6171, 6.0752, 9.057], [7.4895, -7.5028, 9.057], [9.3526, -5.6326, 9.8924], [1.8684, 0.7639, 10.7767], [3.7145, 2.6705, 11.6244], [1.8658, 1.8584, 13.3324], [3.6348, 3.7893, 14.2743], [5.6087, 3.4277, 9.903], [5.6134, 0.7652, 10.7353], [7.4866, 2.6902, 11.6342], [5.6042, 1.8513, 13.1888], [9.1637, 3.1209, 15.5351], [7.4807, 1.0978, 14.9341], [7.4904, 7.9434, 9.9165], [7.4858, 5.3015, 10.8105], [1.8568, -1.874, 11.6974], [7.4609, 6.3251, 13.3952], [1.86, -0.7823, 14.3787], [9.411, 5.645, 15.0835], [7.4885, -1.1022, 9.8919], [7.4923, -3.7491, 10.7528], [9.3587, -1.8544, 11.6318], [7.497, -2.6512, 13.2937], [9.3699, -0.8272, 14.2801], [9.3162, -3.383, 15.0592], [9.3689, 3.4322, 9.903], [9.3646, 0.7704, 10.7393], [11.2628, 2.6674, 11.6211], [9.3678, 1.8703, 13.2007], [11.361, 3.8008, 14.2318], [11.1847, 1.1597, 15.0188], [3.7325, -1.1059, 9.9118], [3.7525, -3.7383, 10.7659], [5.6208, -1.8563, 11.6426], [3.7649, -2.6497, 13.3409], [5.6108, -0.822, 14.3037], [5.6936, -3.3874, 15.0508], [11.2443, -1.1028, 9.9064], [11.2272, -3.7415, 10.7598], [13.1145, -1.8677, 11.6803], [11.2148, -2.6528, 13.3153], [13.1132, -0.7529, 14.3573], [5.4676, 5.7627, 15.1718], [5.6288, -5.6312, 9.8941], [13.111, 0.7671, 10.7741], [7.4949, -6.3875, 11.6546], [13.1245, 1.8663, 13.3271], [7.5035, -5.3088, 14.3473], [7.4941, -7.9294, 15.0568], [3.807, 1.1565, 15.023], [6.084, 3.3277, 15.2853], [7.4875, 9.0454, 12.4946], [3.7555, 0.013, 12.4989], [5.5543, 4.5281, 12.47], [5.6504, -4.5194, 12.4471], [7.4912, 0.0258, 12.4595], [9.4158, 4.5289, 12.4705], [9.3417, -4.52, 12.4503], [11.2212, 0.0212, 12.4966]]}}}, "across [010]": {"the hops in one period of r²SCAN's route, each in some orientation and sense": [2], "limiting hop": {"r²SCAN": 2, "PBEsol": 2, "RPBE": 2}, "migration barrier, eV": {"r²SCAN": 1.34, "PBEsol": 1.21, "RPBE": 1.14, "spread": "0.20 eV, or 17% of their mean size"}, "rates": {"r²SCAN unstable mode, i THz": 3.2, "r²SCAN Vineyard prefactor from form 1, in the fixed cell, THz": 68.0, "log10 of the passages over one such saddle each way, per second, over the number of defects in the lowest form": {"100 °C": {"r²SCAN": -4.3, "PBEsol": -2.5, "RPBE": -1.5, "spread": 2.8}, "300 °C": {"r²SCAN": 2.0, "PBEsol": 3.2, "RPBE": 3.8, "spread": 1.8}, "400 °C": {"r²SCAN": 3.8, "PBEsol": 4.8, "RPBE": 5.3, "spread": 1.5}}}, "log10 of the defect's own diffusion coefficient at 300 °C, in cm²/s": {"r²SCAN": -12.4, "PBEsol": -11.2, "RPBE": -10.6}, "limiting saddle, in r²SCAN": {"moving atoms": [{"element": "Al", "off the straight line": 0.51, "neighbours": {"Al": "1 at 2.57, 1 at 2.65, 2 at 2.73, 1 at 3.19"}}, {"element": "Al", "off the straight line": 0.19, "neighbours": {"Al": "1 at 2.46, 1 at 2.57, 1 at 2.58, 1 at 3.13", "V": "1 at 2.87"}}], "structure": {"elements, in order": "Al24V8Al49V8", "positions": [[3.7447, 0.448, 6.5], [9.3618, -6.7283, 7.3523], [3.7447, 4.1995, 8.2046], [7.4895, 0.448, 6.5], [5.6171, 2.3237, 7.3523], [7.4895, 4.1995, 8.2046], [9.3618, 4.974, 6.5], [7.4895, 6.8497, 7.3523], [1.8724, -0.3265, 8.2046], [9.3618, -4.078, 6.5], [7.4895, -2.2023, 7.3523], [9.3618, -0.3265, 8.2046], [11.2342, 0.448, 6.5], [9.3618, 2.3237, 7.3523], [11.2342, 4.1995, 8.2046], [5.6171, -4.078, 6.5], [3.7447, -2.2023, 7.3523], [5.6171, -0.3265, 8.2046], [5.6171, 4.974, 6.5], [11.2342, -2.2023, 7.3523], [13.1066, -0.3265, 8.2046], [7.4895, -8.604, 6.5], [5.6171, -6.7283, 7.3523], [7.4895, -4.8525, 8.2046], [3.7447, 1.5492, 9.057], [7.4895, 1.5492, 9.057], [9.3618, 6.0752, 9.057], [9.3618, -2.9768, 9.057], [11.2342, 1.5492, 9.057], [5.6171, -2.9768, 9.057], [5.6171, 6.0752, 9.057], [7.4895, -7.5028, 9.057], [9.3632, -5.6301, 9.9081], [1.8734, 0.781, 10.7825], [3.7243, 2.6491, 11.6717], [1.9268, 1.8003, 13.4377], [3.8318, 3.7913, 14.3221], [5.6086, 3.4146, 9.9056], [5.6141, 0.7604, 10.7577], [7.4984, 2.6677, 11.6359], [5.6139, 1.8409, 13.2552], [7.4531, 3.7384, 14.2777], [7.5232, 1.148, 15.0702], [7.4849, 7.9534, 9.898], [7.4922, 5.2979, 10.737], [1.871, -1.8555, 11.6348], [7.4309, 6.3421, 13.2406], [1.4521, -0.8583, 14.2504], [9.2773, 5.5952, 15.0161], [7.4995, -1.1091, 9.9045], [7.5015, -3.7592, 10.7715], [9.381, -1.8559, 11.6646], [7.509, -2.676, 13.2936], [9.3811, -0.7735, 14.3473], [9.3537, -3.3883, 15.0301], [9.3663, 3.428, 9.8942], [9.368, 0.7844, 10.768], [11.2199, 2.6849, 11.6536], [9.3575, 1.902, 13.3432], [11.2382, 3.7682, 14.3399], [11.2823, 1.1403, 15.0221], [3.7431, -1.0992, 9.8984], [3.7467, -3.7395, 10.7635], [5.6155, -1.8644, 11.6402], [3.7387, -2.622, 13.3489], [5.8149, -0.8198, 14.2581], [5.6634, -3.44, 15.0422], [11.2251, -1.1009, 9.8951], [11.2292, -3.7509, 10.7723], [13.0853, -1.8501, 11.6215], [11.2689, -2.6528, 13.3434], [13.1156, -0.7828, 14.3285], [5.6782, 5.639, 15.0757], [5.6273, -5.6241, 9.9158], [13.0867, 0.7927, 10.7516], [7.5285, -6.3896, 11.6965], [13.0905, 1.8984, 13.2745], [7.5085, -5.3189, 14.3551], [7.3412, -7.8789, 15.0644], [3.5547, -0.2359, 15.3627], [4.9955, 1.8369, 15.8274], [7.4301, 9.0694, 12.4057], [3.742, -0.0072, 12.5108], [5.6287, 4.5325, 12.43], [5.6097, -4.4993, 12.4774], [7.5168, 0.0067, 12.4471], [9.3727, 4.5548, 12.4619], [9.3855, -4.5371, 12.5225], [11.2284, 0.0143, 12.4832]]}}}}, "for reference, copper's adatom on (111), calculated alike": {"migration barrier, eV": {"r²SCAN": 0.05, "PBEsol": 0.05, "RPBE": 0.05}, "activation energy, with its formation, eV": {"r²SCAN": 0.94, "PBEsol": 0.99, "RPBE": 0.75}}, "doubts": ["Some of these results are doubtful; see the notes after them."], "notes_on_the_results": {"doubts": ["The search found other magnetic states, lower by up to 0.12 eV in r²SCAN. Their energies are used, but their structures weren't relaxed again. r²SCAN tends to overstate metals' magnetism.", "In r²SCAN the Al adatom on (101) forms for under 0.15 eV, so in equilibrium this face wouldn't stay as it was cut."]}, "run_times": ["r²SCAN relaxation of the crystal, and its stresses in each functional, in the DFT code (4 atoms): 86 s on 16 vCPUs (AMD EPYC).", "r²SCAN relaxation of the clean face in the DFT code (11 atoms): 11 s on 16 vCPUs (AMD EPYC).", "r²SCAN relaxation, 3 runs (88 to 89 atoms): 9 to 17 s each on one H100.", "r²SCAN single point, with a search for lower electronic states, in the DFT code (88 atoms): 2,205 s on 16 vCPUs (Intel Xeon).", "PBEsol single point, with a search for lower electronic states, in the DFT code, 4 runs (88 to 89 atoms): 14 to 24 s each on one H100.", "RPBE single point, with a search for lower electronic states, in the DFT code, 4 runs (88 to 89 atoms): 19 to 25 s each on one H100.", "r²SCAN vibrations in the DFT code (88 atoms): 39 s on one H100.", "search for forms and paths on a learned potential, 2 runs (89 atoms): 313 to 550 s each on 16 vCPUs (AMD EPYC, Intel Xeon).", "r²SCAN single points on proposed structures in the DFT code, 3 runs (89 atoms): 10 to 15 s each on one H100.", "r²SCAN climbing-image elastic band in the DFT code, 4 runs (89 atoms): 27 to 38 s each on one H100.", "r²SCAN single point, with a search for lower electronic states, in the DFT code, 3 runs (89 atoms): 37 to 82 s each on one H100.", "r²SCAN vibrations, for some of the atoms, in the DFT code, 11 runs (89 atoms): 65 to 107 s each on one H100."]}